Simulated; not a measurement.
{"formula": "SrHfGeO5", "space_group": "C2/c", "property": "relaxed structure and formation energy", "method": {"name": "r²SCAN", "program": "dft", "known_error": "On oxides and halides in our tests, it missed measured formation enthalpies by 0.07 eV per atom and volumes by 1% on average. Its competing phases and elements may have used any of our builds. Put on one zero, their energies agreed within 0.13 meV per atom in nine of ten, but about one magnetic run in fifty ended in another state."}, "notes": ["A learned potential took the relaxation's first steps, and DFT finished it. No distortion of lower symmetry was looked for, except any that an order of spins or orbitals brings, so the crystal may be unstable against one.", "The values with spin–orbit coupling rest on a further run, with no atom moved. All the others leave it out.", "The hull is built from a list of measured and predicted phases of these elements, in the same method. Most of those were relaxed by a learned potential and then loosely by DFT, which in a few left the potential's cell as it was.", "In our tests the cohesive energies of 22 transition metals missed by 0.4 eV per atom on average, and a compound carries its elements' errors in proportion.", "A label such as O1 counts that element's sites, in the structure's order.", "The formation energy is relative to fcc Sr (ferromagnetic in r²SCAN, unlike the real metal; the moments lower that metal by about 8 meV per Sr atom), hcp Hf, diamond Ge and O₂ molecules.", "Our list of phases has no other structure of this formula, so none was compared.", "The gap in r²SCAN is typically 20 to 30% too narrow, by our tests."], "values": {"formation_energy_eV_per_atom": -3.018, "energy_above_hull_meV_per_atom": 0, "cohesive_energy_eV_per_atom": 6.3, "band_gap_eV": 4.35, "gap_is_direct": true, "least_direct_gap_eV": 4.35, "density_g_per_cm3": 6.22, "volume_Å3_per_atom": 13.98, "magnetic_order": "none", "formation_energy_with_spin_orbit_eV_per_atom": -3.016, "band_gap_with_spin_orbit_eV": 4.34, "least_direct_gap_with_spin_orbit_eV": 4.34, "dimensions_of_bonding": 3, "is_polar": false, "nearest_neighbours_Å": {"Ge–O": 1.76, "Hf–O": 2.0, "Sr–O": 2.39}, "neighbours": {"Sr": "9 O (7 at 2.39 to 2.78 and 2 at 3.41 Å) and 1 Ge at 3.28 Å [2 more O at 3.81 Å]", "Hf": "6 O (2 at 2.00, 2 at 2.11 and 2 at 2.13 Å) [HfO₆ octahedron, angles 87 to 93°]", "Ge": "4 O at 1.76 Å [GeO₄ tetrahedron, angles 103 to 114°]", "O1": "2 Hf at 2.00 Å (140° apart) and 1 Sr at 2.39 Å", "O2": "1 Ge at 1.76 Å, 1 Hf at 2.13 Å (Ge–O–Hf 128°) and 2 Sr at 2.58 and 2.78 Å", "O3": "1 Ge at 1.76 Å, 1 Hf at 2.11 Å (Ge–O–Hf 141°) and 2 Sr at 2.59 and 3.41 Å"}, "shortest_distances_of_other_pairs_Å": {"Hf–Ge": 3.5, "Sr–Hf": 3.6, "Hf–Hf": 3.76}, "lowest_mixture_of_other_formulas": [{"formula": "SrGeO3", "space_group": "P-1", "share_of_atoms": 0.625, "formation_energy_eV_per_atom": -2.521, "structure_is_from": "the Materials Project"}, {"formula": "HfO2", "space_group": "P2_1/c", "share_of_atoms": 0.375, "formation_energy_eV_per_atom": -3.802, "structure_is_from": "the Materials Project"}], "energy_above_that_mixture_meV_per_atom": -16}, "structure": {"cell": {"a": 6.971, "b": 9.315, "c": 7.512, "beta": 113.49}, "sites": [["Sr", "4e", 0, 0.3304, 0.25], ["Hf", "4a", 0, 0, 0], ["Ge", "4e", 0, 0.6827, 0.25], ["O", "4e", 0, 0.074, 0.25], ["O", "8f", 0.1006, 0.2095, 0.6143], ["O", "8f", 0.1856, 0.4344, 0.9128]], "relaxed_in": "r²SCAN", "before_relaxation": {"source": "a calculated one from the Alexandria database", "space_group": "C2/c", "cell": {"a": 7.058, "b": 9.378, "c": 7.582, "beta": 113.8}, "sites": [["Sr", "4e", 0, 0.3289, 0.25], ["Hf", "4a", 0, 0, 0], ["Ge", "4e", 0, 0.6821, 0.25], ["O", "4e", 0, 0.0717, 0.25], ["O", "8f", 0.0982, 0.2097, 0.612], ["O", "8f", 0.1873, 0.4362, 0.9108]]}}, "notes_on_the_results": {"notes": ["Through its 9 O, Sr shares edges with 4 Sr, 4 Hf and 3 Ge, and corners with 2 Hf and 2 Ge. Through its 6 O, Hf shares edges with 4 Sr, and corners with 2 Sr, 2 Hf (Hf–O–Hf 140°) and 4 Ge. Through its 4 O, Ge shares edges with 3 Sr, and corners with 2 Sr and 4 Hf.", "The relaxed crystal is itself among the listed phases, one from Alexandria.", "No moments survive from a start with parallel spins.", "The band gap is direct, at Γ."]}, "run_times": {"relaxation_and_ground_state": ["The learned potential PET-MAD, first guess at the structure, which DFT may not use (16 atoms): 13 s on 4 vCPUs (AMD EPYC).", "r²SCAN single point, 2 runs (16 atoms): 10 s (30 k-points) and 12 s (45 k-points, spin-polarised) on 4 vCPUs (AMD EPYC).", "r²SCAN single point (16 atoms, 175 k-points): 9 s on 16 vCPUs (AMD EPYC).", "r²SCAN relaxation (16 atoms, 45 k-points, 5 steps): 6 s on 16 vCPUs (AMD EPYC).", "r²SCAN single point with band energies (16 atoms, 45 k-points, bands at 118 k-points): 10 s on 16 vCPUs (AMD EPYC).", "r²SCAN single point with band energies (16 atoms, 45 k-points, bands at 5 k-points): 8 s on 4 vCPUs (AMD EPYC).", "r²SCAN+SOC single point with band energies (16 atoms, 30 k-points, bands at 12 k-points): 15 s on 16 vCPUs (AMD EPYC).", "Together these used 14 vCPU-minutes."]}}